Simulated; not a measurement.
{"formula": "Ca4S3Cl2", "space_group": "C2/m", "property": "spin–orbit splittings at the band edges", "method": {"name": "r²SCAN with spin–orbit coupling", "program": "dft", "known_error": "In our tests on 11 semiconductors with no atom heavier than tellurium, r²SCAN's split-off energies were typically 5% under the measured ones (in Carrier and Wei, arXiv:cond-mat/0403409), while its gaps are usually too narrow, and its spin splittings have had only one test against measurement (Sakano et al., arXiv:1205.3005)."}, "notes": ["The bands, and so the gap, were made self-consistent with spin–orbit coupling, with no atom moved.", "The crystal has an inversion, which with time reversal keeps every level twofold, so no band's spins are split.", "Coordinates of k are in the reciprocal axes of the conventional cell.", "The remaining notes are on the crystal's structure and ground state.", "The gap in r²SCAN+rVV10 is typically 20 to 30% too narrow, by our tests."], "values": {"r²SCAN_gap_without_the_coupling_eV": 3.37, "r²SCAN_gap_with_the_coupling_eV": 3.35, "valence_top_at": "Γ", "conduction_bottom_at": "zone-boundary point k = (1, 0, 0)", "valence_spin_splitting_meV": 0, "valence_spin_splitting_coefficient_α_eV_Å": 0, "conduction_spin_splitting_meV": 0, "conduction_spin_splitting_coefficient_α_eV_Å": 0}, "structure": {"cell": {"a": 13.393, "b": 3.996, "c": 10.035, "beta": 121.57}, "sites": [["Ca", "4i", 0.2164, 0, 0.2911], ["Ca", "4i", 0.4005, 0, 0.1012], ["S", "2a", 0, 0, 0], ["S", "4i", 0.1954, 0, 0.8038], ["Cl", "4i", 0.3816, 0, 0.6134]], "relaxed_in": "r²SCAN+rVV10", "starting_structure": "a calculated one from the Alexandria database"}, "ground_state": {"method": "r²SCAN+rVV10", "program": "dft", "energy_above_hull_meV_per_atom": 54, "magnetic_order": "none"}, "notes_on_the_results": {"notes": ["Without the coupling, the valence edge at Γ has three levels within 202 meV. With it, the second pair of levels there lies 60 meV lower than the first, and the third 225 meV lower. The closest fit to one threefold level has a split-off energy of 81 meV. That doesn't count as a value, since unrelated levels can fit an energy so far under their spread by chance.", "Without the coupling, the conduction edge isn't a threefold level that lies clear of the other bands, so it gets no split-off energy."]}, "run_times": {"this_property": ["r²SCAN single point, 2 runs (9 atoms): 9 s (48 k-points) and 15 s (180 k-points) on 4 vCPUs (Intel Xeon).", "r²SCAN single point with band energies, 2 runs (9 atoms, 48 k-points): 8 s (bands at 10 k-points) and 15 s (bands at 89 k-points) on 4 vCPUs (Intel Xeon).", "r²SCAN+SOC single point with band energies (9 atoms, 48 k-points, with a search for the band edges over many further k-points): 11 s on 16 vCPUs (Intel Xeon).", "Together these used 6.1 vCPU-minutes."]}}